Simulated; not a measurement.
{"formula": "Li2PuF6", "space_group": "P-31m", "property": "relaxed structure and formation energy", "method": {"name": "r²SCAN+U (U = 1 eV on Pu)", "program": "dft", "known_error": "On 18 oxides and halides of Np and Pu in our tests, each left out of the fit of its elements' energies, it missed measured formation enthalpies by 0.04 eV per atom on average, but, partly against estimated enthalpies, it put some halides 0.05 to 0.27 too low."}, "notes": ["A learned potential took the relaxation's first steps, and DFT finished it. No distortion of lower symmetry was looked for, except any that an order of spins or orbitals brings, so the crystal may be unstable against one.", "The values with spin–orbit coupling rest on a further run, with no atom moved and the spins started along c. All the others leave it out.", "The hull is built from a list of measured and predicted phases of these elements, in the same method. Most of those were relaxed by a learned potential and then loosely by DFT, which in a few left the potential's cell as it was.", "The energies of the metals with a U, and of O₂, F₂ and Cl₂, each have a shift that is fitted to measured formation enthalpies.", "The density takes Pu's mass number as 244.", "The formation energy is relative to bcc Li, Pu's fitted energy and F₂'s fitted energy.", "Our list of phases has no other structure of this formula, so none was compared.", "The moments on plutonium are the spins alone, without the orbital moment, which opposes the spin and is usually as large or larger. The real moments on plutonium, and their order, may be quite different, or they may vanish.", "Plutonium has no stable isotope, so this crystal is radioactive.", "The formation energy isn't corrected for spin–orbit coupling.", "In our tests on NpO₂ and PuO₂, the gap in r²SCAN+U was 0.9 to 1.4 eV too narrow (against the measured gaps in McCleskey et al., J. Appl. Phys. 113, 013515, 2013).", "r²SCAN+U can choose the wrong magnetic order, or give one to a crystal that really has none."], "caution": "Some of these results are doubtful; see the notes after them.", "structure": {"cell": {"a": 4.993, "c": 4.952}, "sites": [["Li", "2c", "1/3", "2/3", 0], ["Pu", "1b", 0, 0, 0.5], ["F", "6k", 0.3437, 0, 0.23]], "relaxed_in": "r²SCAN+U (U = 1 eV on Pu)", "before_relaxation": {"source": "a calculated one from the Open Quantum Materials Database", "left_out_as_compressed": true, "compared_with": "the relaxed cell, which is over 3% larger"}}, "values": {"formation_energy_eV_per_atom": -3.575, "energy_above_hull_meV_per_atom": 0, "band_gap_eV": 2.16, "gap_is_direct": false, "least_direct_gap_eV": 2.25, "density_g_per_cm3": 5.78, "volume_Å3_per_atom": 11.88, "magnetic_order": "ferromagnetic", "kind_of_order_is_decided_in_this_method": false, "net_moment_μB_per_formula_unit": 4.0, "band_gap_with_spin_orbit_eV": 2.24, "dimensions_of_bonding": 3, "is_polar": false, "nearest_neighbours_Å": {"Li–F": 2.0, "Pu–F": 2.18}, "neighbours": {"Li": "6 F at 2.00 Å [LiF₆ octahedron]", "Pu": "6 F at 2.18 Å [PuF₆ octahedron, angles 86 to 94°]", "F": "2 Li at 2.00 Å and 1 Pu at 2.18 Å"}, "shortest_distances_of_other_pairs_Å": {"Li–Li": 2.88, "Li–Pu": 3.8}, "lowest_mixture_of_other_formulas": [{"formula": "PuF4", "space_group": "C2/c", "share_of_atoms": 0.556, "formation_energy_eV_per_atom": -3.89, "structure_is_from": "the Materials Project"}, {"formula": "LiF", "space_group": "Fm-3m", "share_of_atoms": 0.444, "formation_energy_eV_per_atom": -3.182, "structure_is_from": "the Materials Project"}], "energy_above_that_mixture_meV_per_atom": 0}, "notes_on_the_results": {"notes": ["The lowest orders that were compared lie within 1 meV per magnetic atom of each other, so in this method the crystal would order only below about 10 K, if at all, unless other pairs of spins couple more strongly.", "Through its 6 F, Li shares edges with 3 Li, and corners with 6 Pu. Through its 6 F, Pu shares corners with 12 Li.", "The relaxed crystal is itself among the listed phases, one from OQMD.", "The magnetic order is undecided, since the lowest states are too close to rank with confidence.", "Occupations of the f shells' natural orbitals, out of 1 for each spin, with U = 1 eV on Pu: Pu, majority 0.99 × 4, 0.13 × 2, 0.06 and minority 0.10 × 2, 0.08, 0.04 × 2, 0.03, 0.00. These 5f orbitals are found without spin–orbit coupling, which would mix them, so the real states are combinations of them.", "The electrons with a U may settle in several states, and this is the lowest that a search found in this cell.", "The band gap is indirect, from Γ to a point near k = (0.67, −0.33, 0.21). Both edges of the gap belong to the majority spin. The least direct gap within one spin lies at Γ. Here k is in the reciprocal axes of the conventional cell."]}, "run_times": {"relaxation_and_ground_state": ["The learned potential PET-OMat, first guess at the structure, which DFT may not use (9 atoms): 10 s on 4 vCPUs (AMD EPYC).", "r²SCAN+U single point, 8 runs (spin-polarised): from 8 s (18 atoms, 32 k-points, light settings) to 51 s (9 atoms, 8×8×8 k-mesh) on 4 vCPUs (Intel Xeon), summing to 2.8 min.", "r²SCAN+U single point, 4 runs (spin-polarised): from 13 s (36 atoms, 16 k-points, light settings) to 1.8 min (36 atoms, 128 k-points) on 16 vCPUs, summing to 2.8 min.", "r²SCAN+U search for the lowest filling of the orbitals, 2 runs (9 atoms, 3×3×3 k-mesh, spin-polarised, light settings): 7 to 25 s each on 4 vCPUs (Intel Xeon).", "r²SCAN+U relaxation (9 atoms, 96 k-points, spin-polarised, 6 steps): 71 s on 4 vCPUs (Intel Xeon).", "r²SCAN+U single point with band energies (9 atoms, 8×8×8 k-mesh, bands at 92 k-points, spin-polarised): 19 s on 16 vCPUs (Intel Xeon).", "r²SCAN+U single point with band energies, 2 runs (9 atoms, spin-polarised): 14 s (4×4×4 k-mesh, bands at 16 k-points) and 38 s (8×8×8 k-mesh, bands at 9 k-points) on 4 vCPUs (Intel Xeon).", "r²SCAN+U+SOC single point with band energies (9 atoms, 4×4×4 k-mesh, bands at 16 k-points): 61 s on 4 vCPUs (Intel Xeon).", "Together these used 77 vCPU-minutes."]}}